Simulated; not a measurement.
{"formula": "PdTeBr2", "space_group": "P-1", "property": "relaxed structure and formation energy", "method": {"name": "r²SCAN+rVV10", "program": "dft", "known_error": "On layered crystals in our tests, it missed measured formation enthalpies by 0.08 eV per atom and volumes by 1.9% on average. Its competing phases and elements may have used any of our builds. Put on one zero, their energies agreed within 0.13 meV per atom in nine of ten, but about one magnetic run in fifty ended in another state."}, "notes": ["The values with spin–orbit coupling rest on a further run, with no atom moved. All the others leave it out.", "The hull is built from a list of measured and predicted phases of these elements, in the same method. Most of those were relaxed by a learned potential and then loosely by DFT, which in a few left the potential's cell as it was.", "In our tests the cohesive energies of 22 transition metals missed by 0.4 eV per atom on average, and a compound carries its elements' errors in proportion.", "A label such as Br1 counts that element's sites, in the structure's order.", "The formation energy is relative to fcc Pd (ferromagnetic in r²SCAN+rVV10, unlike the real metal; the moments lower that metal by about 10 meV per Pd atom), trigonal Te and solid Br₂."], "caution": "Some of these results are doubtful; see the notes after them.", "values": {"formation_energy_eV_per_atom": -0.427, "energy_above_hull_meV_per_atom": 0, "cohesive_energy_eV_per_atom": 2.9, "band_gap_eV": 0.82, "gap_is_direct": false, "least_direct_gap_eV": 1.08, "density_g_per_cm3": 6.1, "volume_Å3_per_atom": 26.82, "magnetic_order": "none", "formation_energy_with_spin_orbit_eV_per_atom": -0.42, "band_gap_with_spin_orbit_eV": 0.8, "least_direct_gap_with_spin_orbit_eV": 1.05, "dimensions_of_bonding": 2, "is_polar": false, "nearest_neighbours_Å": {"Pd–Br": 2.58, "Pd–Te": 2.58, "Te–Br": 2.64}, "neighbours": {"Pd": "3 Te (1 at 2.58, 1 at 2.60 and 1 at 2.87 Å) and 3 Br (2 at 2.58 and 1 at 3.04 Å)", "Te": "3 Pd (1 at 2.58, 1 at 2.60 and 1 at 2.87 Å) and 1 Br at 2.64 Å", "Br1": "3 Pd (2 at 2.58 and 1 at 3.04 Å, the nearest two 93° apart)", "Br2": "1 Te at 2.64 Å"}, "shortest_distances_of_other_pairs_Å": {"Pd–Pd": 3.74}, "lowest_mixture_of_other_formulas": [{"formula": "PdTeBr", "space_group": "P4_2/mmc", "share_of_atoms": 0.6, "formation_energy_eV_per_atom": -0.436, "structure_is_by_analogy": true}, {"formula": "TeBr4", "space_group": "C2/c", "share_of_atoms": 0.25, "formation_energy_eV_per_atom": -0.4, "structure_is_from": "the Materials Project"}, {"formula": "PdBr2", "space_group": "P2_1/c", "share_of_atoms": 0.15, "formation_energy_eV_per_atom": -0.4, "structure_is_by_analogy": true}], "energy_above_that_mixture_meV_per_atom": -5}, "structure": {"cell": {"a": 4.04, "b": 6.824, "c": 8.331, "alpha": 70.05, "beta": 84.22, "gamma": 85.53}, "sites": [["Pd", "2i", 0.2347, 0.2565, 0.4897], ["Te", "2i", 0.3161, 0.991, 0.3297], ["Br", "2i", 0.1841, 0.4739, 0.6916], ["Br", "2i", 0.2949, 0.7908, 0.9338]], "relaxed_in": "r²SCAN+rVV10", "before_relaxation": {"source": "a calculated one, made by putting other elements into a structure from the Materials Project or the Crystallography Open Database and relaxing it with the learned potential PET-OMat", "space_group": "P-1", "cell": {"a": 4.236, "b": 6.94, "c": 8.983, "alpha": 70.73, "beta": 82.25, "gamma": 83.11}, "sites": [["Pd", "2i", 0.2276, 0.2517, 0.4964], ["Te", "2i", 0.3324, 0.9907, 0.3419], ["Br", "2i", 0.1515, 0.4759, 0.6798], ["Br", "2i", 0.3053, 0.8026, 0.9055]]}}, "notes_on_the_results": {"notes": ["DFT reaches this structure both by itself and after a learned potential has taken the relaxation's first steps. No distortion of lower symmetry was looked for, except any that an order of spins or orbitals brings, so the crystal may be unstable against one.", "Through its 3 Br, Pd shares edges with 2 Pd, and corners with 2 Pd (Pd–Br–Pd 92°). That count leaves out Te.", "The strongest bonds, judged by their lengths, form layers, and the shortest contact between those is Br–Br at 3.50 Å.", "Learned potentials relaxed some other structures of this formula and put them higher, and DFT didn't calculate them, so one may still be lower.", "No moments survive from a start with parallel spins.", "The band gap is indirect, from Γ to a point near k = (−0.47, 0.04, 0.05). The least direct gap lies at a point near k = (0.17, −0.27, 0.18). Here k is in the reciprocal axes of the conventional cell.", "In our tests on compounds of Rh, Ir, Pd, Pt or Au with oxygen or a halogen, so narrow a gap in r²SCAN+rVV10 was typically 45 to 65% narrower than HSE06's, which may itself be too wide."]}, "run_times": {"relaxation_and_ground_state": ["r²SCAN+rVV10 single point, 4 runs (8 atoms): from 11 s (48 k-points, spin-polarised) to 19 s (240 k-points) on 4 vCPUs, summing to 54 s.", "r²SCAN+rVV10 relaxation, 4 runs (8 atoms): from 16 s (192 k-points, 2 steps) to 40 s (96 k-points, 6 steps) on 4 vCPUs, summing to 1.8 min.", "r²SCAN+rVV10 relaxation (8 atoms, 30 k-points, 7 steps): 6 s on 16 vCPUs (AMD EPYC).", "r²SCAN+rVV10 single point with band energies (8 atoms, 112 k-points, bands at 322 k-points): 3 s on one H100 GPU.", "r²SCAN+rVV10 single point with band energies (8 atoms, 112 k-points, bands at 48 k-points): 4 s on 16 vCPUs (AMD EPYC 9R45).", "r²SCAN+rVV10 single point with band energies (8 atoms, 112 k-points, bands at 60 k-points): 31 s on 4 vCPUs (Intel Xeon Platinum 8488C).", "r²SCAN+rVV10 single point (8 atoms, 72 k-points): 7 s on 4 vCPUs (AMD EPYC 9R45).", "r²SCAN+rVV10+SOC single point with band energies (8 atoms, 72 k-points, bands at 16 k-points): 25 s on 4 vCPUs (AMD EPYC 9R45).", "Together these used 18 vCPU-minutes and 3 s of an H100."]}}